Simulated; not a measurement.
{"material": "amorphous SiO₂/largely crystalline HfO₂ with an oxide layer of Pm", "family": "dipole layers between amorphous silica and largely crystalline hafnia", "design": {"dopant": "Pm", "codopant": null, "share": 50}, "added_cations_1e14_per_cm2": {"Pm": 7.26}, "method": "Learned potentials made this structure. NEP89 quenched the two films, and PET-MAD relaxed them, and then, with every mass set to 25 u, melted the middle of the stack at 5000 K, held it at 3200 K for 4.5 ps, cooled it to 1400 K in 9 ps and then to 100 K, and relaxed it. r²SCAN in our DFT code at 500 eV (PAW, Γ point, dipole correction) then relaxed it for up to 12 steps, towards 0.12 eV/Å. Atoms tagged 0 stayed where the potentials put them, and those tagged 2 moved as one body. The undoped stacks' and crystalline oxides' values were calculated beforehand in our DFT code, with the same PAW files. A threshold shift is the vacuum step of a blank, which is the same stack with a layer of HfO₂, less this stack's. The learned potential is poor for open 4f shells, so it melted La in place of Pm, and only the DFT relaxation tells the two apart. There Pm is trivalent, with its 4f electrons held in the core, so their levels are left out of the gap.", "check_against_measurements": "This method missed its check: for six elements, differences between mean shifts were 0.32 V off, where 0.25 was allowed and predicting no change gives 0.44. That supports a large change's direction, and not its size. The other quantities are unchecked. No measured shift was compared for Pm.", "limits": "There is no silicon channel, gate metal or fixed charge, and the layer was put at the interface by hand. The potentials have no explicit long-range electrostatics. PET-MAD's energies favour large dipoles more than r²SCAN's do, so it probably exaggerates differences between layers. The slab's free faces can set its gap. The melt's height is fixed by an assumed volume for each oxide, which the added thickness mostly repeats.", "note": "This is one small glass. Its step scatters from glass to glass by 0.6 to 1.2 V, depending on the layer, so only the mean of many is a prediction. A state's shares are as our DFT code divides it among the atoms, and another division would give other shares.", "caution": "Some of these results are doubtful; see the notes after them.", "zero_of_the_shifts": "The blank only adds HfO₂ to HfO₂, which should shift nothing, yet its vacuum step lies 0.26 ± 0.05 V from that of the stack with no layer, for an unknown cause. So the zero of these shifts is unsure by about that much, and those from the blank were mostly more negative than the measured ones.", "threshold_shift_of_all_cells_V": {"mean": -0.532, "standard_error": 0.08, "cells": 127, "mean_from_the_stack_with_no_layer": -0.267}, "r2SCAN": {"vacuum_step_hafnia_less_silica_eV": -2.563, "slab_gap_eV": 3.309, "highest_filled_state_shares": {"O": 0.95, "Si": 0.04, "Hf": 0.0, "Pm": 0.01}, "lowest_empty_state_shares": {"O": 0.39, "Si": 0.0, "Hf": 0.61, "Pm": 0.0}, "threshold_shift_V": 1.287, "largest_force_left_eV_per_angstrom": 0.236, "dopants": {"Pm": {"effective_coordination_number": 5.02, "oxygen_bond_angstrom": 2.355, "share_of_its_oxygens_on_Si": 0.5, "share_of_its_oxygens_on_Hf": 0.47}}, "Si_O_Si_bridges": 41, "oxygens_on_one_Si": 14, "O_O_bonds": 0}, "structure_from_the_learned_potentials": {"cell_angstrom": [10.5, 10.5, 30.0], "elements": "O O O O O O Si O Si Si Si O O O O O Si Si Si O O O O O O Si Si Si O O O Si O O O O Si O O O O Si O O O O Si Si O O Si Si O O Si O O O O O Si Si Si Si O O O Si O O O Si O O Hf O O Hf Hf Hf O O O Hf O O O O Hf O O O Hf O O Hf O O O O Hf O Hf O O Hf O O O O O O Hf Hf Hf O Hf Hf O O O Hf Hf O Hf O O O Hf O Hf O O O O O O O O Hf Hf O O Hf Pm O O O O O Pm O Pm O O Pm O O O Pm Pm O Pm Pm", "tags": "01000110010010111010110110011101111010000110111101110000110000011010101022221112112112212212212122211122122221112211111112221112121121212122221111111111111111111111", "positions_angstrom": [[2.609, 7.785, 8.52], [5.311, 4.866, 18.916], [5.663, 5.964, 8.737], [4.306, 8.141, 6.572], [8.296, 1.01, 6.408], [7.45, 10.472, 12.438], [6.814, 3.501, 13.303], [8.242, 5.737, 7.732], [5.286, 4.387, 8.671], [9.428, 4.183, 11.932], [10.488, 8.053, 6.686], [6.395, 3.799, 7.661], [10.422, 3.434, 12.943], [2.153, 3.563, 5.952], [4.898, 3.926, 10.192], [1.305, 9.793, 9.601], [3.847, 3.999, 13.658], [8.825, 5.439, 6.245], [1.278, 8.157, 9.373], [3.838, 4.085, 8.009], [5.423, 0.69, 10.858], [3.562, 5.854, 11.599], [0.274, 1.742, 6.242], [7.834, 3.708, 12.062], [4.983, 10.281, 13.354], [6.728, 1.001, 6.738], [0.624, 3.317, 6.486], [3.516, 9.617, 13.74], [7.67, 6.768, 10.113], [8.854, 8.383, 11.78], [6.477, 1.127, 8.366], [6.004, 0.048, 9.478], [5.439, 4.444, 13.432], [7.362, 9.757, 9.964], [3.32, 3.343, 12.251], [6.797, 8.0, 7.756], [0.787, 3.459, 9.637], [1.538, 8.068, 6.168], [9.853, 0.628, 8.436], [2.889, 5.972, 6.496], [6.051, 10.086, 6.315], [5.488, 8.882, 17.479], [1.004, 1.866, 10.08], [4.785, 4.361, 5.592], [3.76, 8.084, 14.247], [2.122, 4.196, 10.126], [5.965, 0.624, 12.395], [0.24, 0.468, 9.748], [9.567, 6.902, 5.948], [9.93, 3.927, 10.384], [8.361, 9.822, 11.254], [8.121, 6.893, 11.7], [9.976, 4.324, 5.916], [4.895, 9.647, 8.636], [7.15, 6.618, 8.549], [6.222, 2.207, 5.755], [3.094, 5.259, 14.323], [1.107, 7.415, 10.741], [7.487, 4.775, 5.483], [0.604, 3.731, 8.04], [3.409, 4.463, 6.475], [5.507, 8.925, 7.318], [6.265, 3.812, 6.041], [3.501, 4.406, 10.969], [1.394, 1.886, 19.453], [0.049, 7.833, 8.337], [6.092, 2.033, 13.168], [2.859, 7.511, 6.936], [7.038, 6.882, 12.91], [9.984, 9.557, 6.337], [9.693, 0.227, 10.987], [9.77, 0.587, 6.829], [8.87, 3.61, 22.503], [1.878, 8.861, 22.51], [7.121, 10.274, 22.989], [3.621, 1.215, 24.517], [0.087, 4.596, 20.704], [3.341, 1.01, 19.03], [1.97, 3.524, 20.442], [5.372, 2.362, 24.091], [7.2, 1.662, 17.044], [0.092, 5.296, 16.959], [3.626, 8.906, 24.468], [0.124, 0.835, 18.106], [7.128, 10.077, 20.892], [1.874, 6.139, 22.701], [7.124, 6.465, 24.513], [9.17, 7.261, 19.097], [7.122, 5.024, 22.987], [1.873, 3.611, 22.506], [7.022, 7.512, 20.386], [5.376, 3.608, 22.504], [3.622, 10.274, 22.992], [5.27, 7.516, 18.416], [8.872, 8.859, 22.507], [7.048, 6.072, 18.8], [0.124, 6.465, 24.515], [5.371, 0.887, 22.703], [7.123, 1.216, 24.513], [0.164, 9.884, 16.688], [0.063, 5.831, 18.815], [2.008, 4.678, 18.801], [8.872, 2.362, 24.088], [3.624, 3.657, 24.463], [3.732, 7.592, 20.43], [1.875, 7.61, 24.093], [1.873, 0.889, 22.702], [0.122, 1.217, 24.515], [3.625, 6.463, 24.513], [3.23, 2.101, 17.36], [8.655, 4.746, 18.782], [3.597, 4.83, 20.852], [0.123, 10.276, 22.991], [3.623, 5.024, 22.987], [8.768, 8.85, 20.297], [1.523, 7.238, 19.186], [5.346, 3.367, 20.358], [3.59, 6.118, 19.002], [7.091, 4.805, 20.827], [1.844, 10.03, 18.72], [3.593, 2.329, 20.614], [5.374, 7.611, 24.089], [1.873, 2.362, 24.091], [0.122, 8.907, 24.466], [5.476, 8.735, 20.39], [3.678, 10.094, 20.721], [7.112, 2.302, 20.551], [8.873, 0.886, 22.701], [1.988, 8.832, 20.35], [5.371, 8.859, 22.504], [7.305, 1.009, 18.921], [8.957, 10.189, 18.82], [5.374, 6.136, 22.698], [0.224, 2.299, 16.733], [7.12, 8.908, 24.463], [4.152, 9.83, 17.476], [7.123, 3.658, 24.465], [5.312, 1.69, 18.986], [0.12, 3.658, 24.462], [0.123, 5.026, 22.988], [8.874, 7.611, 24.092], [8.874, 6.138, 22.701], [0.128, 9.556, 20.874], [8.686, 3.551, 20.42], [1.913, 7.06, 12.771], [6.127, 8.694, 16.04], [7.52, 3.72, 14.702], [6.348, 9.654, 18.629], [2.982, 0.005, 14.999], [10.028, 0.334, 13.95], [1.142, 1.336, 13.148], [9.322, 5.824, 12.071], [4.876, 1.286, 15.971], [2.414, 9.675, 12.584], [3.202, 6.328, 17.065], [2.108, 4.09, 16.419], [0.679, 7.917, 14.753], [7.059, 5.963, 16.851], [9.146, 2.17, 19.009], [5.694, 6.622, 14.8], [9.35, 9.136, 15.005], [3.641, 2.831, 14.765], [2.094, 8.549, 16.446], [8.721, 3.558, 16.6]]}, "structure_after_r2SCAN": {"cell_angstrom": [10.5, 10.5, 30.0], "elements": "O O O O O O Si O Si Si Si O O O O O Si Si Si O O O O O O Si Si Si O O O Si O O O O Si O O O O Si O O O O Si Si O O Si Si O O Si O O O O O Si Si Si Si O O O Si O O O Si O O Hf O O Hf Hf Hf O O O Hf O O O O Hf O O O Hf O O Hf O O O O Hf O Hf O O Hf O O O O O O Hf Hf Hf O Hf Hf O O O Hf Hf O Hf O O O Hf O Hf O O O O O O O O Hf Hf O O Hf Pm O O O O O Pm O Pm O O Pm O O O Pm Pm O Pm Pm", "tags": "01000110010010111010110110011101111010000110111101110000110000011010101022221112112112212212212122211122122221112211111112221112121121212122221111111111111111111111", "positions_angstrom": [[2.609, 7.785, 8.52], [5.534, 4.912, 18.286], [5.663, 5.964, 8.737], [4.306, 8.141, 6.572], [8.296, 1.01, 6.408], [7.367, 10.493, 12.398], [6.777, 3.669, 13.146], [8.242, 5.737, 7.732], [5.286, 4.387, 8.671], [9.423, 4.176, 11.945], [10.488, 8.053, 6.686], [6.395, 3.799, 7.661], [10.222, 3.35, 13.089], [2.153, 3.563, 5.952], [4.948, 3.868, 10.162], [1.275, 9.767, 9.624], [3.867, 4.129, 13.377], [8.825, 5.439, 6.245], [1.268, 8.144, 9.366], [3.838, 4.085, 8.009], [5.393, 0.754, 10.8], [3.615, 5.798, 11.498], [0.274, 1.742, 6.242], [7.805, 3.792, 11.912], [4.882, 10.545, 13.323], [6.728, 1.001, 6.738], [0.624, 3.317, 6.486], [3.431, 9.778, 13.562], [7.708, 6.761, 10.096], [8.911, 8.425, 11.736], [6.477, 1.127, 8.366], [6.008, 0.049, 9.464], [5.434, 4.645, 13.154], [7.367, 9.772, 9.967], [3.361, 3.276, 12.096], [6.797, 8.0, 7.756], [0.815, 3.432, 9.618], [1.538, 8.068, 6.168], [9.853, 0.628, 8.436], [2.889, 5.972, 6.496], [6.051, 10.086, 6.315], [5.667, 8.989, 16.887], [1.051, 1.854, 10.022], [4.785, 4.361, 5.592], [3.771, 8.249, 14.077], [2.141, 4.214, 10.031], [5.946, 0.746, 12.318], [0.246, 0.474, 9.749], [9.567, 6.902, 5.948], [10.01, 3.894, 10.451], [8.362, 9.874, 11.267], [8.224, 6.922, 11.638], [9.976, 4.324, 5.916], [4.895, 9.647, 8.636], [7.15, 6.618, 8.549], [6.222, 2.207, 5.755], [2.871, 5.238, 13.984], [1.062, 7.336, 10.692], [7.487, 4.775, 5.483], [0.604, 3.731, 8.04], [3.409, 4.463, 6.475], [5.507, 8.925, 7.318], [6.265, 3.812, 6.041], [3.518, 4.358, 10.846], [1.51, 1.861, 18.903], [0.049, 7.833, 8.337], [6.13, 2.157, 13.098], [2.859, 7.511, 6.936], [7.154, 6.972, 12.856], [9.984, 9.557, 6.337], [9.681, 0.306, 10.995], [9.77, 0.587, 6.829], [9.041, 3.578, 21.875], [2.048, 8.829, 21.882], [7.291, 10.243, 22.36], [3.791, 1.183, 23.889], [0.247, 4.6, 20.066], [3.511, 1.014, 18.434], [2.148, 3.494, 19.816], [5.543, 2.33, 23.463], [7.359, 1.686, 16.413], [0.215, 5.137, 16.396], [3.797, 8.874, 23.84], [0.3, 0.749, 17.482], [7.279, 10.07, 20.299], [2.044, 6.108, 22.072], [7.294, 6.434, 23.884], [9.324, 7.228, 18.542], [7.293, 4.993, 22.359], [2.044, 3.58, 21.878], [7.161, 7.53, 19.788], [5.546, 3.576, 21.876], [3.792, 10.242, 22.363], [5.366, 7.628, 17.816], [9.043, 8.827, 21.878], [7.286, 6.155, 18.213], [0.295, 6.434, 23.886], [5.542, 0.856, 22.074], [7.294, 1.184, 23.885], [0.194, 9.64, 16.323], [0.235, 5.801, 18.196], [2.169, 4.71, 18.22], [9.042, 2.331, 23.46], [3.794, 3.625, 23.834], [3.869, 7.578, 19.83], [2.045, 7.578, 23.464], [2.044, 0.857, 22.074], [0.293, 1.185, 23.887], [3.795, 6.432, 23.885], [3.323, 2.205, 16.915], [8.771, 4.723, 18.098], [3.798, 4.811, 20.224], [0.293, 10.244, 22.363], [3.794, 4.993, 22.358], [8.911, 8.857, 19.702], [1.661, 7.279, 18.47], [5.529, 3.388, 19.71], [3.8, 6.115, 18.39], [7.291, 4.798, 20.223], [2.034, 10.026, 18.108], [3.786, 2.331, 20.006], [5.544, 7.58, 23.46], [2.043, 2.33, 23.462], [0.292, 8.875, 23.838], [5.613, 8.762, 19.763], [3.843, 10.077, 20.127], [7.302, 2.312, 19.903], [9.043, 0.854, 22.072], [2.149, 8.81, 19.719], [5.542, 8.828, 21.875], [7.487, 1.05, 18.267], [9.117, 10.231, 18.293], [5.544, 6.105, 22.07], [0.434, 2.082, 15.94], [7.291, 8.876, 23.835], [4.357, 9.963, 16.915], [7.293, 3.627, 23.836], [5.491, 1.736, 18.324], [0.29, 3.626, 23.833], [0.293, 4.994, 22.36], [9.044, 7.58, 23.463], [9.044, 6.106, 22.072], [0.298, 9.528, 20.258], [8.863, 3.553, 19.756], [2.09, 7.154, 12.594], [6.336, 8.819, 15.466], [7.431, 3.989, 14.551], [6.573, 9.683, 18.043], [2.76, 0.127, 14.779], [9.721, -0.002, 13.804], [0.854, 1.154, 13.356], [9.375, 5.826, 12.078], [5.062, 1.436, 15.549], [2.346, 9.729, 12.398], [3.43, 6.308, 16.478], [2.256, 4.071, 15.934], [0.792, 7.697, 14.479], [7.33, 6.402, 16.316], [9.339, 2.211, 18.276], [5.783, 6.702, 14.55], [9.331, 8.677, 14.761], [3.923, 3.078, 14.599], [2.192, 8.502, 16.034], [9.018, 3.43, 15.982]]}, "notes_on_the_results": {"known_limit": "Where our DFT code holds a lanthanide's 4f shell in the core, it uses pslibrary's PAW files with an added f projector. That projector was set by agreement with VASP, so a repeat in VASP isn't wholly independent. "}, "run_times": ["melt and quench of 2 cells with the learned potential PET-MAD, 64 runs (164 atoms): 2,072 to 5,028 s each on 4 vCPUs (AMD EPYC, Intel Xeon).", "r²SCAN relaxation in our DFT code, 128 runs (164 atoms): 156 to 1,005 s each on 16 vCPUs (AMD EPYC, Intel Xeon).", "HSE06 single point in our DFT code, 4 runs (164 atoms): 430 to 716 s each on 16 vCPUs (AMD EPYC, Intel Xeon)."]}